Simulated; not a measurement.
{"formula": "YPtAg", "space_group": "P-1", "property": "electric field gradients and quadrupole couplings", "method": {"name": "r²SCAN", "program": "dft", "known_error": "These runs use's own PAW data, which differ from the ground state's."}, "notes": ["The gradients are for atoms at rest. Vzz is the tensor's principal value of largest size.", "Spin–orbit coupling is left out, which can move the gradients at and beside Pt. In our tests it moved some heavy elements' by next to nothing, and Bi's in Bi₂Se₃ by over half.", "We haven't compared a gradient at Pt with measurement, so the known error doesn't cover it."], "caution": "Some of these results are doubtful; see the notes after them.", "structure": {"cell": {"a": 5.079, "b": 5.191, "c": 5.458, "alpha": 77.61, "beta": 86.54, "gamma": 60.97}, "sites": [["Y", "2i", 0.1918, 0.0871, 0.2104], ["Pt", "2i", 0.1496, 0.2532, 0.6868], ["Ag", "2i", 0.4759, 0.5911, 0.7318]], "relaxed_in": "r²SCAN", "starting_structure": "a calculated one from the Alexandria database"}, "values": {"sites": {"Y": {"Vzz_1e21_V_per_m2": -2.92, "asymmetry": 0.98}, "Pt": {"Vzz_1e21_V_per_m2": 27.5, "asymmetry": 0.68, "Vzz_axis": "towards a neighbouring Y"}, "Ag": {"Vzz_1e21_V_per_m2": -3.23, "asymmetry": 0.74}}}, "ground_state": {"method": "r²SCAN", "program": "dft", "energy_above_hull_meV_per_atom": 91, "magnetic_order": "none"}, "notes_on_the_results": {"notes": ["By Löwdin's projections in the DFT code, Pt's d orbitals hold 9.12 electrons, and dxy + dx²−y² − (dxz + dyz)/2 − dz² is +0.01, with z along the axis of Vzz. These counts move charge from anions to cations, so they compare only between sites with like neighbours, and to about 0.03 electron. A positive imbalance makes Vzz more positive, but uneven p orbitals, which aren't counted, often outweigh it.", "The gradient at Pt is what is left of large parts that cancel.", "At Y and Ag, a coarser mesh of k-points may change the gradient by up to a quarter, or by 0.04 × 10²¹ V/m² where it is small.", "Where the asymmetry is near 1, Vzz's sign and axis say little."]}, "run_times": {"this_property": ["r²SCAN single point with electric field gradients (6 atoms, 3,584 k-points): 85 s on 16 vCPUs (Intel Xeon).", "r²SCAN single point with electric field gradients on a coarser k-mesh as a check (6 atoms, 1,584 k-points): 21 s on 16 vCPUs (Intel Xeon).", "r²SCAN single point (6 atoms, 800 k-points): 12 s on 16 vCPUs (AMD EPYC).", "Together these used 31 vCPU-minutes."]}}